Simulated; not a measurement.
{"formula": "LiAgBi2S4", "space_group": "P2/m", "property": "point defect", "of": {"defect": "S vacancy", "site": ["S", "2m", 0.2418, 0, 0.7474]}, "method": {"name": "r²SCAN supercell at one k-point, searched from several starting structures in PBEsol, corrected for its size, and set against HSE06's band edges", "program": "VASP 6.6.1, with our DFT code for the band edges and the permittivity, and pydefect 0.10.1 for the correction", "known_error": "Seven anion vacancies' levels were 0.6 eV from measured ones on average; formation energies were 0.5 eV off for Schottky and Frenkel pairs, nearly all in halides, and a like calculation of neutral oxygen vacancies was 0.8 eV off."}, "notes": ["Only the nearest neighbours are listed, so longer bonds may be left out.", "The remaining notes are on the crystal's structure and ground state.", "r²SCAN puts Cu's and Ag's filled d levels too high, so such a compound's gap is typically 0.6 to 1.1 eV too narrow, and can close.", "With spin–orbit coupling a gap in r²SCAN is usually too narrow, so it needn't be nearer the real one than the gap without."], "caution": "Some of these results are doubtful; see the notes after them.", "values": {"host_band_gap_eV": 1.19, "stable_charges": [2, 0], "further_charges_may_be_stable": true, "transition_levels": [{"charges": "+2/0", "above_valence_band_eV": 0.42, "below_conduction_band_eV": 0.77}], "formation_energy_with_fermi_level_at_valence_band_top_eV": {"+2": 0.44, "0": 1.28}, "formation_energy_with_fermi_level_in_mid_gap_eV": 1.28, "growth_for_these_energies": {"favours_the_defect": "most", "chemical_potentials_from_elements_at_0_K_eV": {"S": -0.38}, "in_equilibrium_with": ["the phases into which the crystal would decompose, in its place", "elemental Ag", "solid Ag₂S from the Materials Project"]}, "opposite_growth": {"chemical_potentials_from_elements_at_0_K_eV": {"S": -0.04}, "in_equilibrium_with": ["the phases into which the crystal would decompose, in its place", "solid Ag₂S from the Materials Project", "solid AgS₂ (structure by analogy)"], "adds_to_formation_energy_eV": 0.34}}, "structure": {"cell": {"a": 6.781, "b": 3.995, "c": 6.927, "beta": 110.18}, "sites": [["Li", "1a", 0, 0, 0], ["Ag", "1f", 0, 0.5, 0.5], ["Bi", "1e", 0.5, 0.5, 0], ["Bi", "1g", 0.5, 0, 0.5], ["S", "2m", 0.2418, 0, 0.7474], ["S", "2n", 0.2421, 0.5, 0.2447]], "relaxed_in": "r²SCAN", "starting_structure": "a calculated one from the Alexandria database"}, "ground_state": {"method": "r²SCAN", "program": "our DFT code", "energy_above_hull_meV_per_atom": 8, "magnetic_order": "none"}, "notes_on_the_results": {"notes": ["Charges from +2 to 0 were calculated, in a supercell of 48 atoms whose images lie 10.5 Å apart. There, at one mean-value k-point, away from Γ, VASP relaxed nine defect structures with PBEsol, and then, with r²SCAN, the best at each charge that the defect held. A relaxation stops, often at its first step in the second functional, once it is predicted to gain under 4 meV more in the first or 8 meV in the second, and that gain is counted. One that runs out of steps may have up to 50 meV left. The size correction (after Kumagai and Oba) uses a static permittivity of 44 to over 200 by axis. Of two sites it is on the one that is lowest at a charge of +2, by 0.08 eV in PBEsol. Its other charges were started only there, and on another site its levels may differ.", "Aligned by the mean electrostatic potential, HSE06's valence-band top lies 0.34 eV below r²SCAN's, and its conduction-band bottom 0.01 eV above r²SCAN's, whose gap is 0.84 eV with the supercell's settings. These values leave out spin–orbit coupling, which narrows the ground state's gap by 0.45 eV. Unless it is said below, a deep level stays put while those edges move, so its depth changes by that edge's shift.", "The level (+2/0) takes more than one electron at once (negative U), and there the charge +1 lies 0.20 eV higher.", "At a charge of +2, its 2 nearest Ag (at first 2.77 Å away) move about 0.15 Å outwards, its nearest Li (at first 2.78 Å away) moves about 0.3 Å outwards, and its 3 nearest Bi (at first 2.83 Å away) move about 0.05 Å inwards. At a charge of 0, one Ag atom nearby moves 1.5 Å towards the site, and then has 2 S at 2.65 to 2.85 Å, 1 Ag at 2.94 Å and 2 Bi at 2.98 to 3.09 Å.", "These energies put the crystal 8 meV per atom above its competing phases of other formulas, which is within the functional's error, so it is taken as level with them, which narrows the chemical potentials' range or fixes them.", "At a charge of +1 the defect can capture a hole from the valence-band top, which frees 0.62 eV. Its luminescence isn't settled, since its level (+2/+1) turns on whether one of its orbitals moves with a band edge, which is in doubt, so these numbers are only for information. The atoms then move, by 3.9 amu^½ Å in mass-weighted distance, and give 0.40 eV to phonons, so the emission peaks at 0.22 eV. Of that relaxation, 0.14 eV is the correction for the cell's size, mostly for the ions' polarisation beyond it. The motion and its forces are only those within the cell. By the forces that set off that motion, the phonons' mean energy is 19 meV, and so the Huang–Rhys factor is 21. That makes the band 0.21 eV wide at half its height in the cold, and 0.35 eV at 300 K. The two states' parabolas cross 0.03 eV up, which is the classical barrier to capture without light. Any error in HSE06's gap passes into these energies. This capture is at the level (+2/+1), 0.62 eV above the valence-band top and 0.56 eV below the conduction-band bottom. That isn't among the levels above, since the state at a charge of +1 misses being stable by 0.20 eV where it comes nearest. In that state, with one unpaired electron and 37% of the atoms' spin on one Bi and one S, its 2 nearest Ag (at first 2.77 Å away) move about 0.05 Å outwards, its nearest Li (at first 2.78 Å away) moves about 0.35 Å outwards, and its 3 nearest Bi (at first 2.83 Å away) move about 0.15 Å inwards.", "No run was made at a negative charge, since the search stops where PBEsol shows no level of the defect's own for more electrons, so such a state isn't ruled out.", "These numbers aren't settled, and are only for information. With the Fermi level at the valence-band top, the formation energy came out at 1.06 eV at a charge of +1."]}, "run_times": {"this_property": ["Our DFT code, r²SCAN single point (8 atoms, 54 k-points): 11 s on 4 vCPUs (Intel Xeon).", "Our DFT code, HSE06 single point with band energies (8 atoms, 96 k-points, bands at 6 k-points): 1.7 min on 16 vCPUs (Intel Xeon).", "Our DFT code, HSE06 single point (8 atoms, 96 k-points): 89 s on 16 vCPUs (Intel Xeon).", "Our DFT code, r²SCAN single point with band energies (8 atoms, 120 k-points, bands at 4 k-points): 15 s on 4 vCPUs (Intel Xeon).", "Our DFT code, r²SCAN DFPT Γ-point phonons, permittivity and Born charges with their ground state (8 atoms, 96 k-points, 225-point k-mesh for the density and further k-points of its own for the field's response): 1.7 min on 16 vCPUs (Intel Xeon).", "Our DFT code, r²SCAN DFPT Γ-point phonons with their ground state (8 atoms, 336 k-points): 94 s on 16 vCPUs (Intel Xeon).", "pydefect, finite-size charge corrections, 10 runs: 2 to 3 s each on 4 vCPUs (AMD EPYC), summing to 24 s.", "Its runs, timed or not, include those on the perfect crystal, and any on an element, but not those behind its hull of competing phases."]}}